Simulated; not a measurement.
{"formula": "Li2Hf(OH)6", "space_group": "R-3", "property": "band gap", "method": {"name": "HSE06, without phonons or spin–orbit coupling, but for the values that name the coupling", "program": "dft"}, "notes": ["The change that spin–orbit coupling makes to the gap is from HSE06 made self-consistent with it."], "structure": {"cell": {"a": 5.451, "c": 13.864}, "sites": [["Li", "6c", 0, 0, 0.346], ["Hf", "3a", 0, 0, 0], ["O", "18f", 0.0114, 0.3236, 0.0802], ["H", "18f", -0.0369, 0.2606, 0.8086]], "relaxed_in": "r²SCAN+rVV10", "starting_structure": "a calculated one from the Open Quantum Materials Database"}, "values": {"band_gap_eV": 7.28, "gap_type": "direct", "valence_top_at": "Γ", "conduction_bottom_at": "Γ", "least_direct_gap_eV": 7.28, "band_gap_with_spin_orbit_eV": 7.25, "least_direct_gap_with_spin_orbit_eV": 7.25}, "ground_state": {"method": "r²SCAN+rVV10", "program": "dft", "energy_above_hull_meV_per_atom": 47, "band_gap_eV": 6.07, "band_gap_with_spin_orbit_eV": 6.06, "magnetic_order": "none"}, "notes_on_the_results": {"on_the_method": {"known_error": "In our tests on 19 crystals other than halides to which it gave over 6 eV, HSE06 missed the measured gap, mostly an edge of absorption, by 0.65 eV on average, and was usually too narrow."}}, "run_times": {"this_property": ["HSE06 single point with band energies (15 atoms, 50 k-points, bands at 3 k-points): 16 s on 16 vCPUs (Intel Xeon).", "HSE06 single point (15 atoms, 3×3×3 k-mesh): 11 s on 16 vCPUs (Intel Xeon).", "HSE06+SOC single point (15 atoms, 3×3×3 k-mesh): 41 s on 16 vCPUs (Intel Xeon).", "Together these used 18 vCPU-minutes."]}}